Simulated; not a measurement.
{"formula": "BaSr3Ag4", "space_group": "Im-3m", "property": "plasma frequency and Fermi velocity", "method": {"name": "r²SCAN", "program": "The DFT code and BoltzTraP2 26.3.1", "known_error": "In our tests on 28 metals, its plasma frequencies missed the measured ones by 13% in the median and were mostly too high, most of all in the magnets Fe and FeSn, at 1.7 and 2.6 times the measured."}, "notes": ["BoltzTraP2 interpolated the bands from 47 irreducible k-points. The sums over the Fermi surface are at 300 K, without spin–orbit coupling. The plasma frequency is Drude's, unscreened. All electrons are taken to have one mean free path λ, which isn't calculated. Correlations that make electrons heavier are left out."], "caution": "The crystal's structure or ground state is in some doubt; see the notes after the results.", "structure": {"cell": {"a": 7.882}, "sites": [["Ba", "2a", 0, 0, 0], ["Sr", "6b", 0, 0.5, 0.5], ["Ag", "8c", 0.25, 0.25, 0.25]], "relaxed_in": "r²SCAN", "starting_structure": "a calculated one from the Alexandria database"}, "values": {"plasma_frequency_eV": 4.7, "rms_fermi_velocity_1e5_m_per_s": 5.77, "resistivity_times_mean_free_path_1e-16_ohm_m2": 13.4}, "ground_state": {"method": "r²SCAN", "program": "dft", "energy_above_hull_meV_per_atom": 60, "magnetic_order": "none"}, "notes_on_the_results": {"notes": ["On their own k-mesh, these sums have 0.78 states per eV and atom at the Fermi level.", "The remaining notes are on the crystal's structure and ground state.", "Another structure of this formula, one built by analogy with a form of Sr₃CaAg₄, in space group Pm, lies 56 meV per atom below the crystal."]}, "run_times": {"this_property": ["r²SCAN single point with band energies, 2 runs (8 atoms, 6×6×6 k-mesh): 17 s (bands at 20 k-points) and 23 s (bands at 47 k-points) on 4 vCPUs (Intel Xeon).", "r²SCAN single point with band energies (8 atoms, 6×6×6 k-mesh, bands at 320 k-points): 12 s on 16 vCPUs (AMD EPYC).", "BoltzTraP2, band interpolation and Boltzmann transport, 2 runs (8 atoms, 5 bands): 7 s (20 irreducible k-points) and 8 s (47 irreducible k-points) on 4 vCPUs (AMD EPYC).", "Together these used 6.9 vCPU-minutes."]}}